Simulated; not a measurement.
{"series": "Capture at the (0/-1) level of C_Si in 4H-SiC, alone and with a neighbouring defect", "what_changes": "the neighbour", "about": "These values are gathered from the members' own records, and the series may have further members that aren't given here. A pair of members is compared in the methods that have both. The methods disagree on it if two put it in opposite orders, each by more than any stated margin, and it's otherwise too close to tell if one is within that margin. Signs are counted likewise. A percentage is null where the mean size is within the margin. Agreement between methods doesn't show that they're right.", "quantities": [{"quantity": "the level above the valence band, in eV", "methods_and_checks": ["DFT, in supercells of 120 to 224 sites, with the screened hybrid HSE06, r²SCAN with 1/ε∞ of exact exchange (DD-r²SCAN), the middle-range hybrid HISS and plain r²SCAN. Each has its own band edges and its own curves, along the line between the two charges' minima. A small v is a vacancy. HSE06's levels passed their lab check, missing 55 measured ones, mostly in Si, Ge and GaN, by 0.13 eV on average (10% of the gap), while HISS's and r²SCAN's failed it. HSE06's differences within a host missed by 0.14 eV, nearly their own mean size, its only three in oxides were about 0.4 eV too shallow, and no gate oxide or silicon nitride was checked."], "members": [{"member": "C_Si–H_i", "note": "It lies on the quasi-cubic site of Si.", "HSE06": 2.61, "DD-r²SCAN": 2.8, "HISS": 2.99, "r²SCAN": 2.23}, {"member": "B_Si–C_Si", "note": "It lies on the quasi-cubic site of Si and the quasi-cubic site of Si. Its own record has further notes.", "HISS": 1.33, "r²SCAN": 0.58}, {"member": "C_Si–C_i", "note": "It lies on the quasi-cubic site of Si. Its own record has further notes.", "HSE06": 2.69, "DD-r²SCAN": 2.93, "HISS": 3.16, "r²SCAN": 2.33}, {"member": "C_Si–N_C", "note": "It lies on the hexagonal site of C and the quasi-cubic site of Si.", "HSE06": 2.85, "DD-r²SCAN": 3.08, "HISS": 3.3}, {"member": "C_Si–F_C", "HSE06": 2.89, "DD-r²SCAN": 3.13, "HISS": 3.36, "r²SCAN": 2.52}, {"member": "C_Si–Mg_Si", "note": "It lies on the hexagonal site of Si and the quasi-cubic site of Si. Its own record has further notes.", "HSE06": 0.74, "DD-r²SCAN": 0.89, "HISS": 0.98, "r²SCAN": 0.49}, {"member": "Al_Si–C_Si", "note": "It lies on the quasi-cubic site of Si and the quasi-cubic site of Si.", "HSE06": 0.39, "DD-r²SCAN": 0.54, "HISS": 0.63, "r²SCAN": 0.17}, {"member": "C_Si–P_Si", "note": "It lies on the quasi-cubic site of Si and the quasi-cubic site of Si. 0 is never the stable charge.", "HSE06": 2.94, "DD-r²SCAN": 3.15, "HISS": 3.37, "r²SCAN": 2.57}, {"member": "C_Si–Cl_C", "note": "It lies on the hexagonal site of C and the quasi-cubic site of Si. Its own record has further notes. The search for starts, in HSE06 or r²SCAN, met a state well under its own lowest C_Si–Cl_C(-1), at this charge or another, in which the host had rearranged further or another defect had formed. That state wasn't taken as a start.", "HSE06": 2.91, "DD-r²SCAN": 3.09, "HISS": 3.32, "r²SCAN": 2.5}, {"member": "C_Si–Sc_Si", "note": "It lies on the hexagonal site of Si and the quasi-cubic site of Si. Its own record has further notes.", "HSE06": 1.17, "DD-r²SCAN": 1.44, "HISS": 1.57, "r²SCAN": 0.93}, {"member": "C_Si–Ti_Si", "note": "It lies on the quasi-cubic site of Si and the quasi-cubic site of Si.", "HSE06": 2.82, "DD-r²SCAN": 2.97, "HISS": 2.92, "r²SCAN": 2.53}, {"member": "C_Si–V_Si", "note": "It lies on the quasi-cubic site of Si and the quasi-cubic site of Si.", "HSE06": 2.03, "DD-r²SCAN": 2.11, "HISS": 2.06, "r²SCAN": 1.82}, {"member": "C_Si–Ga_Si", "note": "It lies on the hexagonal site of Si and the quasi-cubic site of Si.", "HSE06": 0.46, "DD-r²SCAN": 0.62, "HISS": 0.7, "r²SCAN": 0.23}]}, {"quantity": "the mean of the two charges' relaxation energies, in eV", "methods_and_checks": ["DFT, in supercells of 120 to 224 sites, with the screened hybrid HSE06, r²SCAN with 1/ε∞ of exact exchange (DD-r²SCAN), the middle-range hybrid HISS and plain r²SCAN. Each has its own band edges and its own curves, along the line between the two charges' minima. A small v is a vacancy. These missed their lab check: 20 in HSE06, mostly in GaN, were too large by 0.17 eV on average (53% of their mean), as an offset and not a factor, though changes within a host were good to 28%."], "members": [{"member": "C_Si–H_i", "note": "It lies on the quasi-cubic site of Si.", "HSE06": 0.63, "DD-r²SCAN": 0.67, "HISS": 0.74, "r²SCAN": 0.59}, {"member": "B_Si–C_Si", "note": "It lies on the quasi-cubic site of Si and the quasi-cubic site of Si. Its own record has further notes. HSE06's, DD-r²SCAN's, HISS's and r²SCAN's rest on an extended curve.", "HSE06": 1.07, "DD-r²SCAN": 1.11}, {"member": "C_Si–C_i", "note": "It lies on the quasi-cubic site of Si. Its own record has further notes.", "HSE06": 0.76, "HISS": 0.88, "r²SCAN": 0.71}, {"member": "C_Si–N_C", "note": "It lies on the hexagonal site of C and the quasi-cubic site of Si.", "HSE06": 0.6, "DD-r²SCAN": 0.68, "HISS": 0.73, "r²SCAN": 0.58}, {"member": "C_Si–F_C", "HSE06": 0.51, "DD-r²SCAN": 0.58, "HISS": 0.63, "r²SCAN": 0.48}, {"member": "C_Si–Mg_Si", "note": "It lies on the hexagonal site of Si and the quasi-cubic site of Si. Its own record has further notes.", "HSE06": 0.35, "DD-r²SCAN": 0.38, "HISS": 0.48, "r²SCAN": 0.24}, {"member": "Al_Si–C_Si", "note": "It lies on the quasi-cubic site of Si and the quasi-cubic site of Si.", "HSE06": 0.38, "HISS": 0.57}, {"member": "C_Si–P_Si", "note": "It lies on the quasi-cubic site of Si and the quasi-cubic site of Si. 0 is never the stable charge.", "HSE06": 0.66, "DD-r²SCAN": 0.74, "r²SCAN": 0.62}, {"member": "C_Si–Cl_C", "note": "It lies on the hexagonal site of C and the quasi-cubic site of Si. Its own record has further notes.", "HSE06": 0.49, "DD-r²SCAN": 0.53, "HISS": 0.58, "r²SCAN": 0.46}, {"member": "C_Si–Sc_Si", "note": "It lies on the hexagonal site of Si and the quasi-cubic site of Si. Its own record has further notes.", "HSE06": 0.75, "DD-r²SCAN": 0.77, "r²SCAN": 0.64}, {"member": "C_Si–Ti_Si", "note": "It lies on the quasi-cubic site of Si and the quasi-cubic site of Si.", "HSE06": 0.35, "DD-r²SCAN": 0.35, "HISS": 0.42, "r²SCAN": 0.27}, {"member": "C_Si–V_Si", "note": "It lies on the quasi-cubic site of Si and the quasi-cubic site of Si.", "HSE06": 0.36, "DD-r²SCAN": 0.37, "r²SCAN": 0.32}, {"member": "C_Si–Ga_Si", "note": "It lies on the hexagonal site of Si and the quasi-cubic site of Si.", "HSE06": 0.39, "DD-r²SCAN": 0.43, "HISS": 0.58, "r²SCAN": 0.2}]}, {"quantity": "the classical barrier to capturing an electron, in eV, where the level is in the gap and the curves give one under 2.5", "methods_and_checks": ["DFT, in supercells of 120 to 224 sites, with the screened hybrid HSE06, r²SCAN with 1/ε∞ of exact exchange (DD-r²SCAN), the middle-range hybrid HISS and plain r²SCAN. Each has its own band edges and its own curves, along the line between the two charges' minima. A small v is a vacancy. These missed their lab check: half of 16 in HSE06 were 0.12 to 2.3 eV where the measured activation energy is under 0.09, so a high one doesn't show that the real capture is slow."], "members": [{"member": "C_Si–H_i", "note": "It lies on the quasi-cubic site of Si.", "HSE06": 0.02, "DD-r²SCAN": 0.09, "HISS": 0.04, "r²SCAN": 0.01}, {"member": "B_Si–C_Si", "note": "It lies on the quasi-cubic site of Si and the quasi-cubic site of Si. Its own record has further notes."}, {"member": "C_Si–C_i", "note": "It lies on the quasi-cubic site of Si. Its own record has further notes.", "HSE06": 0.01, "DD-r²SCAN": 0.0, "HISS": 0.02, "r²SCAN": 0.05}, {"member": "C_Si–N_C", "note": "It lies on the hexagonal site of C and the quasi-cubic site of Si.", "HSE06": 0.02, "DD-r²SCAN": 0.01, "HISS": 0.02, "r²SCAN": 0.08}, {"member": "C_Si–F_C", "HSE06": 0.02, "DD-r²SCAN": 0.0, "HISS": 0.02, "r²SCAN": 0.07}, {"member": "C_Si–Mg_Si", "note": "It lies on the hexagonal site of Si and the quasi-cubic site of Si. Its own record has further notes. HSE06's, DD-r²SCAN's, HISS's and r²SCAN's rest on an extended curve."}, {"member": "Al_Si–C_Si", "note": "It lies on the quasi-cubic site of Si and the quasi-cubic site of Si."}, {"member": "C_Si–P_Si", "note": "It lies on the quasi-cubic site of Si and the quasi-cubic site of Si. 0 is never the stable charge.", "HSE06": 0.07, "DD-r²SCAN": 0.04, "HISS": 0.06}, {"member": "C_Si–Cl_C", "note": "It lies on the hexagonal site of C and the quasi-cubic site of Si. Its own record has further notes.", "HSE06": 0.03, "DD-r²SCAN": 0.0, "HISS": 0.01, "r²SCAN": 0.07}, {"member": "C_Si–Sc_Si", "note": "It lies on the hexagonal site of Si and the quasi-cubic site of Si. Its own record has further notes. HSE06's is over 2.5."}, {"member": "C_Si–Ti_Si", "note": "It lies on the quasi-cubic site of Si and the quasi-cubic site of Si.", "HSE06": 0.0, "DD-r²SCAN": 0.03, "HISS": 0.08, "r²SCAN": 0.03}, {"member": "C_Si–V_Si", "note": "It lies on the quasi-cubic site of Si and the quasi-cubic site of Si."}, {"member": "C_Si–Ga_Si", "note": "It lies on the hexagonal site of Si and the quasi-cubic site of Si. r²SCAN's rests on an extended curve."}]}, {"quantity": "the classical barrier to capturing a hole, in eV, where the level is in the gap and the curves give one under 2.5", "methods_and_checks": ["DFT, in supercells of 120 to 224 sites, with the screened hybrid HSE06, r²SCAN with 1/ε∞ of exact exchange (DD-r²SCAN), the middle-range hybrid HISS and plain r²SCAN. Each has its own band edges and its own curves, along the line between the two charges' minima. A small v is a vacancy. These missed their lab check: half of 16 in HSE06 were 0.12 to 2.3 eV where the measured activation energy is under 0.09, so a high one doesn't show that the real capture is slow."], "members": [{"member": "C_Si–H_i", "note": "It lies on the quasi-cubic site of Si. HSE06's is over 2.5."}, {"member": "B_Si–C_Si", "note": "It lies on the quasi-cubic site of Si and the quasi-cubic site of Si. Its own record has further notes. HSE06's, DD-r²SCAN's, HISS's and r²SCAN's rest on an extended curve.", "HSE06": 0.0, "DD-r²SCAN": 0.0, "HISS": 0.0, "r²SCAN": 0.05}, {"member": "C_Si–C_i", "note": "It lies on the quasi-cubic site of Si. Its own record has further notes. HSE06's, DD-r²SCAN's, HISS's and r²SCAN's rest on an extended curve."}, {"member": "C_Si–N_C", "note": "It lies on the hexagonal site of C and the quasi-cubic site of Si. HSE06's, DD-r²SCAN's and r²SCAN's rest on an extended curve."}, {"member": "C_Si–F_C", "note": "HSE06's, DD-r²SCAN's, HISS's and r²SCAN's rest on an extended curve."}, {"member": "C_Si–Mg_Si", "note": "It lies on the hexagonal site of Si and the quasi-cubic site of Si. Its own record has further notes. HSE06's and HISS's rest on an extended curve."}, {"member": "Al_Si–C_Si", "note": "It lies on the quasi-cubic site of Si and the quasi-cubic site of Si. HSE06's, DD-r²SCAN's and HISS's rest on an extended curve.", "HSE06": 0.02, "DD-r²SCAN": 0.08, "HISS": 0.02}, {"member": "C_Si–P_Si", "note": "It lies on the quasi-cubic site of Si and the quasi-cubic site of Si. 0 is never the stable charge. HSE06's, DD-r²SCAN's, HISS's and r²SCAN's rest on an extended curve."}, {"member": "C_Si–Cl_C", "note": "It lies on the hexagonal site of C and the quasi-cubic site of Si. Its own record has further notes. HSE06's is over 2.5. r²SCAN's rests on an extended curve."}, {"member": "C_Si–Sc_Si", "note": "It lies on the hexagonal site of Si and the quasi-cubic site of Si. Its own record has further notes. In HSE06 and r²SCAN the carrier moves to other atoms on the way to the valence band, and the curves follow it."}, {"member": "C_Si–Ti_Si", "note": "It lies on the quasi-cubic site of Si and the quasi-cubic site of Si. HSE06's is over 2.5."}, {"member": "C_Si–V_Si", "note": "It lies on the quasi-cubic site of Si and the quasi-cubic site of Si."}, {"member": "C_Si–Ga_Si", "note": "It lies on the hexagonal site of Si and the quasi-cubic site of Si. HSE06's, DD-r²SCAN's, HISS's and r²SCAN's rest on an extended curve.", "HSE06": 0.03, "HISS": 0.04, "r²SCAN": 0.02}]}]}